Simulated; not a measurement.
{"formula": "Rb3NaCr2Cl9", "space_group": "P-3m1", "property": "band gap", "method": {"name": "HSE06, without phonons or spin–orbit coupling", "program": "dft", "known_error": "In our tests on 44 magnetic insulators of 3d metals, HSE06 missed the measured gap, mostly an edge of absorption, by 0.7 eV on average, and was usually too wide."}, "notes": ["HSE06 can hold up moments and open a false gap in a compound that is really a metal, as many with one d electron or a mixed valence are.", "The remaining notes are on the crystal's structure and ground state.", "r²SCAN+U+rVV10 can choose the wrong magnetic order, or give one to a crystal that really has none."], "caution": "The crystal's structure or ground state is in some doubt; see the notes after the results.", "structure": {"cell": {"a": 7.051, "c": 8.712}, "sites": [["Rb", "1a", 0, 0, 0], ["Rb", "2d", "1/3", "2/3", 0.3419], ["Na", "1b", 0, 0, 0.5], ["Cr", "2d", "1/3", "2/3", 0.8368], ["Cl", "3e", 0.5, 0, 0], ["Cl", "6i", 0.1737, 0.8263, 0.683]], "relaxed_in": "r²SCAN+U+rVV10 (U = 1 eV on Cr)", "starting_structure": "a calculated one from the Alexandria database"}, "values": {"band_gap_eV": 0.5, "gap_type": "direct", "valence_top_at": "L", "conduction_bottom_at": "L", "least_direct_gap_eV": 0.5, "sizes_of_the_largest_moments_within_atomic_spheres_μB": {"Cr": 3.12}}, "ground_state": {"method": "r²SCAN+U+rVV10", "program": "dft", "energy_above_hull_meV_per_atom": 18, "band_gap_eV": 0.27, "magnetic_order": "ferromagnetic", "kind_of_order_is_decided_in_this_method": false}, "notes_on_the_results": {"notes": ["Both edges belong to the majority spin.", "The remaining notes are on the crystal's structure and ground state.", "The magnetic order is undecided, since the lowest states are too close to rank with confidence.", "In its magnetic order, a distortion strains the crystal by up to 1.1% and shifts atoms by up to 0.04 Å, which is averaged out in the structure that is given."]}, "run_times": {"this_property": ["HSE06 single point with band energies, 2 runs (15 atoms, 18 k-points, spin-polarised): 41 s (bands at 5 k-points) and 61 s (bands at 7 k-points) on 16 vCPUs (Intel Xeon).", "PBEsol+U single point (15 atoms, 9 k-points, spin-polarised): 14 s on 4 vCPUs (Intel Xeon).", "HSE06 single point (15 atoms, 18 k-points, spin-polarised): 26 s on 16 vCPUs (Intel Xeon).", "Together these used 35 vCPU-minutes."]}}